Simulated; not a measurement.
{"material": "WSi₂ on BeTe(001)", "family": "semiconductors under one contact", "design": {"semiconductor": "BeTe", "face": "(001)", "contact": "WSi2"}, "name": "WSi₂ on BeTe(001)", "semiconductor": "BeTe", "semiconductor_face": "(001)", "contact": "WSi2", "contact_structure": "MoSi₂ type", "contact_space_group": "I4/mmm", "spin": "none, so any magnetic order is left out", "terminating_element": null, "segregated_element": null, "method": "Periodic cells of alternating semiconductor and contact, each with two interfaces and its own orientation of the contact, which takes the strain. The learned potential PET-MAD chose each cell's endings and arrangement. Our DFT code then relaxed all but the semiconductor's middle in r²SCAN (PAW, 480 eV). A barrier joins r²SCAN's Fermi level to the bulk's HSE06 band edges through the electrostatic potential in that middle, with spin–orbit coupling in the valence edge. It and the interface energy are means of the cell's two interfaces. The interface energy is against the bulk semiconductor and the strained contact, whose strain energy is the learned potential's, at the chemical potentials given, which are in the middle of any range that is left free, and against the pure element for any added atoms. That with no reservoir has each cell at the potentials that favour it least, of those that the two crystals allow. A relaxation has settled once its forces are under 0.12 eV/Å and the next step promises under 0.03 eV, or once they are under 0.35 eV/Å and two steps have gained under 0.03 eV.", "check_against_measurements": {"summary": "The calculated electron barriers were compared with 84 published values, for cleanly laid metals and a few silicides on 16 semiconductors, and their difference between two semiconductors under one contact was 0.42 eV off (root mean square), or 0.38 eV without two partly finished cases. Diamond, SiC, GaN and ZnO were then set aside, as their barriers had been 0.6 to 1.2 eV off in separate checks of changing the contact, and on the other eleven it was 0.30 eV off, against 0.58 eV for predicting none, with barriers that were 0.16 eV too low on average, and nearly 0.4 eV on ZnS, ZnTe and CdTe. The difference between two contacts on one III–V crystal was worse than predicting none, and so was that between two nitrides or other such compounds on Si or Ge. On Ge, counting a later comparison, six of the seven contacts that were calculated under 0.35 eV measure 0.49 to 0.60. The ordered alloys, InAs, GaSb, AlSb, AlP, BP, BAs, BeTe, CdSe, the polar faces of CdS, compound contacts on any of these but Si and Ge, hole barriers, interface energies and the effect of changing the face are unchecked.", "properties": {"electron barrier": {"bar": "missed, with an error in a change of 0.42 eV, against a bar of 0.40 and 1.50 for predicting no change, once two partly finished cases are counted", "least_change_taken_as_resolved": "0.45 eV"}}, "failed": {"a barrier's change between two contacts on one III–V crystal": "an error in a change of 0.22 eV, against a bar of 0.40 and 0.17 for predicting no change", "a barrier's change between two nitrides or other such compounds on Si or Ge": "an error in a change of 0.36 eV, against a bar of 0.40 and 0.26 for predicting no change"}}, "notes": ["every interface is clean and at 0 K; the search lets the outer 3 to 4 Å of each crystal mix, which for a reactive metal can take up most or all of the contact, as that may be only 11 Å thick", "the search is short and can miss the lowest arrangement, and the barriers have no image lowering or band bending", "the k-mesh is shifted to leave out the zone's centre, so states at a band's very edge aren't sampled; a negative barrier means that the Fermi level lies in the band, and its size is rough", "VASP supplied the band edges' small steps from the k-mesh to the true extrema, and the spin–orbit shift"], "caution": "Some of these results are doubtful; see the notes after them.", "electron_barrier_eV": 1.73, "hole_barrier_eV": 0.68, "hse06_band_gap_eV": 2.41, "interface_energy_J_per_m2": 2.45, "interface_energy_with_no_reservoir_J_per_m2": 2.62, "values_are": "means over the cells", "cells_without_a_result": 0, "barrier_standard_error_eV": 0.23, "barrier_standard_error_is": "from the difference between a cell's two interfaces", "chemical_potentials_against_the_elements_eV": {"Be": -0.47, "Te": -0.47, "W": -0.47, "Si": -0.23}, "cells": [{"contact_face": "(001)", "contact_strains_percent": [-1.5, -1.5], "area_angstrom2": 80.1, "formula": "Be38Si64Te40W32", "electron_barrier_eV": 1.91, "hole_barrier_eV": 0.5, "interface_energy_J_per_m2": 2.58, "rough_electron_barriers_at_the_semiconductors_upper_and_lower_faces_from_the_field_in_its_middle_eV": [2.36, 1.46], "k_mesh": [4, 4, 1], "largest_force_eV_per_angstrom": 0.084, "relaxation_settled": true, "thickest_mixed_layer_angstrom": 0.0, "contact_atoms": 96, "contact_atoms_over_3.6_angstrom_from_the_semiconductors": 76, "structure_from_the_learned_potential": {"lattice_angstrom": [[4.002, 8.005, 0.0], [-8.005, 4.002, 0.0], [3.964, 0.012, 39.292]], "species": ["Si", "Si", "Si", "Si", "Si", "Si", "Si", "Si", "W", "W", "W", "W", "W", "W", "W", "W", "Si", "Si", "Si", "Si", "Si", "Si", "Si", "Si", "Be", "Be", "Te", "Te", "Te", "Te", "Te", "Be", "Be", "Be", "Be", "Be", "Te", "Te", "Te", "Te", "Te", "Be", "Be", "Be", "Be", "Be", "Te", "Te", "Te", "Te", "Te", "Be", "Be", "Be", "Be", "Be", "Te", "Te", "Te", "Te", "Te", "Be", "Be", "Be", "Be", "Be", "Te", "Te", "Te", "Te", "Te", "Be", "Be", "Be", "Be", "Be", "Te", "Te", "Te", "Te", "Te", "Be", "Be", "Be", "Be", "Be", "Te", "Te", "Te", "Te", "Te", "Be", "Be", "Be", "Be", "Te", "Te", "Te", "Te", "Te", "Be", "Be", "Si", "Si", "Si", "Si", "Si", "Si", "Si", "Si", "W", "W", "W", "W", "W", "W", "W", "W", "Si", "Si", "Si", "Si", "Si", "Si", "Si", "Si", "Si", "Si", "Si", "Si", "Si", "Si", "Si", "Si", "W", "W", "W", "W", "W", "W", "W", "W", "Si", "Si", "Si", "Si", "Si", "Si", "Si", "Si", "Si", "Si", "Si", "Si", "Si", "Si", "Si", "Si", "W", "W", "W", "W", "W", "W", "W", "W", "Si", "Si", "Si", "Si", "Si", "Si", "Si", "Si"], "cartesian_positions_angstrom": [[-2.468, 9.493, -13.697], [-1.473, 6.487, -13.695], [-3.464, 2.488, -13.702], [-4.476, 5.484, -13.7], [-5.493, 8.5, -13.685], [1.552, 7.478, -13.684], [-7.48, 4.479, -13.691], [-0.462, 3.493, -13.687], [-2.482, 4.497, -12.463], [-0.456, 8.483, -12.458], [-5.461, 3.479, -12.464], [-3.487, 7.498, -12.458], [-6.466, 6.469, -12.43], [-1.477, 1.506, -12.428], [-4.454, 10.498, -12.379], [0.51, 5.481, -12.381], [1.548, 7.5, -11.097], [-5.493, 8.476, -11.099], [-2.406, 9.442, -11.102], [-1.535, 6.536, -11.1], [-7.492, 4.528, -11.127], [-0.437, 3.441, -11.114], [-3.54, 2.468, -11.119], [-4.398, 5.51, -11.11], [-6.073, 5.8, -9.701], [-1.862, 2.215, -9.699], [-1.993, 7.997, -8.742], [1.975, 8.093, -8.513], [-5.958, 7.924, -8.515], [-6.01, 3.81, -8.377], [-2.011, 4.197, -8.374], [-3.938, 7.958, -7.163], [-0.054, 8.053, -7.168], [-0.042, 4.05, -7.042], [-3.97, 11.962, -7.037], [-4.006, 4.002, -7.003], [-0.008, 9.984, -5.657], [-3.994, 6.023, -5.656], [-4.005, 9.95, -5.675], [0.001, 2.003, -5.67], [0.007, 6.059, -5.679], [2.001, 6.004, -4.245], [-2.001, 2.001, -4.245], [-2.001, 6.004, -4.245], [-2.001, 10.006, -4.245], [-6.004, 6.004, -4.245], [2.001, 8.005, -2.83], [-2.001, 4.002, -2.83], [-2.001, 8.005, -2.83], [-6.004, 4.002, -2.83], [-6.004, 8.005, -2.83], [-4.002, 8.005, -1.415], [0.0, 0.0, -1.415], [0.0, 4.002, -1.415], [0.0, 8.005, -1.415], [-4.002, 4.002, -1.415], [-4.002, 10.006, 0.0], [0.0, 2.001, 0.0], [0.0, 6.004, 0.0], [0.0, 10.006, 0.0], [-4.002, 6.004, 0.0], [-2.001, 6.004, 1.415], [-2.001, 10.006, 1.415], [-6.004, 6.004, 1.415], [2.001, 6.004, 1.415], [-2.001, 2.001, 1.415], [-2.001, 8.005, 2.83], [-6.004, 4.002, 2.83], [-6.004, 8.005, 2.83], [2.001, 8.005, 2.83], [-2.001, 4.002, 2.83], [0.0, 4.002, 4.245], [0.0, 8.005, 4.245], [-4.002, 4.002, 4.245], [-4.002, 8.005, 4.245], [4.002, 8.005, 4.245], [0.008, 5.988, 5.651], [0.005, 10.005, 5.658], [-4.004, 6.002, 5.645], [-4.01, 10.005, 5.658], [-0.011, 2.015, 5.651], [-2.003, 10.005, 7.058], [-2.001, 5.918, 7.072], [-6.01, 6.087, 7.073], [-2.001, 2.088, 7.111], [1.997, 5.916, 7.109], [1.997, 8.002, 8.444], [-2.008, 7.967, 8.443], [-6.004, 4.036, 8.445], [-1.929, 4.028, 8.582], [1.921, 3.972, 8.578], [-0.012, 8.105, 9.811], [-4.0, 11.898, 9.812], [-3.968, 4.154, 9.821], [-4.045, 7.848, 9.819], [-4.091, 2.18, 11.198], [-3.934, 9.82, 11.202], [0.017, 1.613, 11.45], [-0.045, 6.386, 11.452], [-4.012, 6.0, 11.498], [2.063, 5.975, 12.442], [-2.092, 2.015, 12.451], [-0.478, 0.522, 13.788], [0.461, 7.474, 13.788], [-1.508, 3.576, 13.829], [1.499, 4.417, 13.832], [-4.515, 2.459, 13.814], [-3.505, 9.534, 13.814], [-2.561, 6.446, 13.841], [-5.46, 5.547, 13.843], [2.484, 6.512, 15.096], [-2.5, 1.487, 15.097], [-6.501, 3.516, 15.128], [-1.52, 8.484, 15.128], [0.506, 2.511, 15.183], [-0.521, 5.488, 15.184], [-4.504, 7.517, 15.193], [-3.515, 4.483, 15.192], [-0.506, 0.488, 16.393], [0.491, 7.509, 16.394], [-4.514, 2.474, 16.406], [-3.506, 9.525, 16.406], [-1.511, 3.477, 16.415], [1.497, 4.519, 16.416], [-5.508, 5.502, 16.426], [-2.512, 6.497, 16.426], [-4.512, 7.508, 17.732], [-3.509, 4.492, 17.731], [-0.508, 5.498, 17.727], [0.492, 2.5, 17.726], [-6.511, 3.502, 17.716], [-1.51, 8.498, 17.716], [-2.507, 1.492, 17.719], [2.49, 6.507, 17.719], [1.493, 4.505, 19.051], [-5.512, 5.5, 19.048], [-2.51, 6.504, 19.048], [-1.511, 3.496, 19.051], [-0.509, 0.497, 19.038], [-3.509, 9.509, 19.04], [-4.513, 2.494, 19.04], [0.492, 7.504, 19.038], [-4.51, 7.503, 20.336], [-3.51, 4.498, 20.336], [-0.509, 5.501, 20.335], [0.493, 2.499, 20.335], [-6.511, 3.499, 20.336], [-1.509, 8.503, 20.335], [-2.509, 1.497, 20.335], [2.494, 6.503, 20.336], [1.493, 4.501, 21.673], [-5.51, 5.499, 21.673], [-2.51, 6.502, 21.673], [-1.509, 3.498, 21.673], [-0.508, 0.496, 21.673], [-3.51, 9.504, 21.674], [-4.511, 2.498, 21.674], [0.491, 7.502, 21.673], [-0.511, 5.503, 22.958], [0.493, 2.498, 22.958], [-4.51, 7.505, 22.968], [-3.513, 4.498, 22.969], [-2.513, 1.499, 22.969], [2.495, 6.502, 22.969], [-6.51, 3.496, 22.976], [-1.513, 8.508, 22.976], [1.491, 4.501, 24.281], [-5.509, 5.502, 24.278], [-2.51, 6.5, 24.278], [-1.505, 3.499, 24.28], [-0.504, 0.497, 24.28], [-3.514, 9.504, 24.295], [-4.508, 2.497, 24.295], [0.488, 7.502, 24.28]]}, "structure_relaxed_in_r2scan": {"lattice_angstrom": [[4.002, 8.005, 0.0], [-8.005, 4.002, 0.0], [3.971, 0.02, 39.227]], "species": ["Si", "Si", "Si", "Si", "Si", "Si", "Si", "Si", "W", "W", "W", "W", "W", "W", "W", "W", "Si", "Si", "Si", "Si", "Si", "Si", "Si", "Si", "Be", "Be", "Te", "Te", "Te", "Te", "Te", "Be", "Be", "Be", "Be", "Be", "Te", "Te", "Te", "Te", "Te", "Be", "Be", "Be", "Be", "Be", "Te", "Te", "Te", "Te", "Te", "Be", "Be", "Be", "Be", "Be", "Te", "Te", "Te", "Te", "Te", "Be", "Be", "Be", "Be", "Be", "Te", "Te", "Te", "Te", "Te", "Be", "Be", "Be", "Be", "Be", "Te", "Te", "Te", "Te", "Te", "Be", "Be", "Be", "Be", "Be", "Te", "Te", "Te", "Te", "Te", "Be", "Be", "Be", "Be", "Te", "Te", "Te", "Te", "Te", "Be", "Be", "Si", "Si", "Si", "Si", "Si", "Si", "Si", "Si", "W", "W", "W", "W", "W", "W", "W", "W", "Si", "Si", "Si", "Si", "Si", "Si", "Si", "Si", "Si", "Si", "Si", "Si", "Si", "Si", "Si", "Si", "W", "W", "W", "W", "W", "W", "W", "W", "Si", "Si", "Si", "Si", "Si", "Si", "Si", "Si", "Si", "Si", "Si", "Si", "Si", "Si", "Si", "Si", "W", "W", "W", "W", "W", "W", "W", "W", "Si", "Si", "Si", "Si", "Si", "Si", "Si", "Si"], "cartesian_positions_angstrom": [[-2.462, 9.474, -13.648], [-1.49, 6.491, -13.647], [-3.476, 2.506, -13.651], [-4.473, 5.452, -13.65], [-5.504, 8.483, -13.645], [1.552, 7.48, -13.645], [-7.5, 4.48, -13.649], [-0.453, 3.477, -13.647], [-2.458, 4.517, -12.415], [-0.441, 8.456, -12.398], [-5.491, 3.441, -12.416], [-3.513, 7.508, -12.398], [-6.456, 6.433, -12.368], [-1.497, 1.524, -12.37], [-4.448, 10.509, -12.308], [0.496, 5.453, -12.312], [1.544, 7.484, -11.052], [-5.502, 8.48, -11.052], [-2.429, 9.378, -11.022], [-1.524, 6.586, -11.024], [-7.529, 4.56, -11.091], [-0.408, 3.388, -11.08], [-3.535, 2.453, -11.096], [-4.419, 5.505, -11.092], [-6.127, 5.875, -9.728], [-1.841, 2.144, -9.713], [-1.998, 7.997, -8.63], [1.978, 8.044, -8.491], [-5.972, 7.97, -8.488], [-5.985, 3.832, -8.446], [-2.03, 4.18, -8.431], [-3.953, 7.962, -7.117], [-0.043, 8.048, -7.12], [-0.075, 4.056, -7.056], [-3.932, 11.955, -7.061], [-4.004, 4.003, -7.033], [-0.009, 10.001, -5.657], [-3.997, 6.009, -5.654], [-3.997, 9.969, -5.672], [0.001, 2.001, -5.694], [-0.001, 6.042, -5.671], [2.001, 6.004, -4.245], [-2.001, 2.001, -4.245], [-2.001, 6.004, -4.245], [-2.001, 10.006, -4.245], [-6.004, 6.004, -4.245], [2.001, 8.005, -2.83], [-2.001, 4.002, -2.83], [-2.001, 8.005, -2.83], [-6.004, 4.002, -2.83], [-6.004, 8.005, -2.83], [-4.002, 8.005, -1.415], [0.0, 0.0, -1.415], [0.0, 4.002, -1.415], [0.0, 8.005, -1.415], [-4.002, 4.002, -1.415], [-4.002, 10.006, 0.0], [0.0, 2.001, 0.0], [0.0, 6.004, 0.0], [0.0, 10.006, 0.0], [-4.002, 6.004, 0.0], [-2.001, 6.004, 1.415], [-2.001, 10.006, 1.415], [-6.004, 6.004, 1.415], [2.001, 6.004, 1.415], [-2.001, 2.001, 1.415], [-2.001, 8.005, 2.83], [-6.004, 4.002, 2.83], [-6.004, 8.005, 2.83], [2.001, 8.005, 2.83], [-2.001, 4.002, 2.83], [0.0, 4.002, 4.245], [0.0, 8.005, 4.245], [-4.002, 4.002, 4.245], [-4.002, 8.005, 4.245], [4.002, 8.005, 4.245], [0.012, 5.988, 5.657], [0.007, 10.004, 5.662], [-4.003, 6.003, 5.645], [-4.009, 10.008, 5.662], [-0.013, 2.016, 5.656], [-2.002, 10.006, 7.056], [-1.998, 5.919, 7.062], [-6.008, 6.087, 7.061], [-2.004, 2.083, 7.11], [2.003, 5.922, 7.11], [2.001, 8.004, 8.471], [-1.992, 7.957, 8.443], [-6.014, 4.05, 8.444], [-1.935, 4.028, 8.572], [1.933, 3.976, 8.57], [-0.016, 8.109, 9.821], [-3.988, 11.901, 9.822], [-3.977, 4.143, 9.79], [-4.03, 7.862, 9.788], [-4.112, 2.182, 11.175], [-3.899, 9.822, 11.175], [0.002, 1.622, 11.488], [-0.009, 6.382, 11.486], [-4.005, 6.003, 11.457], [2.16, 6.032, 12.512], [-2.168, 1.968, 12.513], [-0.517, 0.506, 13.764], [0.506, 7.493, 13.764], [-1.524, 3.596, 13.795], [1.513, 4.405, 13.794], [-4.528, 2.373, 13.772], [-3.486, 9.628, 13.773], [-2.619, 6.422, 13.836], [-5.395, 5.579, 13.836], [2.5, 6.524, 15.035], [-2.511, 1.476, 15.035], [-6.469, 3.536, 15.112], [-1.546, 8.465, 15.112], [0.516, 2.485, 15.15], [-0.527, 5.514, 15.151], [-4.484, 7.542, 15.18], [-3.532, 4.459, 15.18], [-0.492, 0.485, 16.388], [0.482, 7.514, 16.388], [-4.517, 2.462, 16.396], [-3.498, 9.539, 16.396], [-1.495, 3.476, 16.374], [1.485, 4.523, 16.373], [-5.493, 5.538, 16.427], [-2.522, 6.464, 16.427], [-4.51, 7.516, 17.722], [-3.505, 4.486, 17.722], [-0.504, 5.494, 17.705], [0.493, 2.505, 17.705], [-6.504, 3.505, 17.71], [-1.511, 8.496, 17.71], [-2.504, 1.496, 17.706], [2.494, 6.503, 17.706], [1.499, 4.505, 19.024], [-5.508, 5.497, 19.034], [-2.507, 6.504, 19.035], [-1.509, 3.494, 19.024], [-0.508, 0.499, 19.018], [-3.507, 9.507, 19.026], [-4.509, 2.494, 19.026], [0.498, 7.5, 19.018], [-4.507, 7.503, 20.325], [-3.508, 4.498, 20.325], [-0.506, 5.5, 20.32], [0.496, 2.499, 20.32], [-6.509, 3.498, 20.323], [-1.507, 8.504, 20.323], [-2.507, 1.497, 20.32], [2.497, 6.502, 20.319], [1.496, 4.5, 21.658], [-5.51, 5.5, 21.662], [-2.506, 6.502, 21.662], [-1.506, 3.498, 21.658], [-0.505, 0.499, 21.656], [-3.508, 9.504, 21.658], [-4.508, 2.497, 21.658], [0.495, 7.5, 21.656], [-0.504, 5.504, 22.945], [0.494, 2.496, 22.945], [-4.506, 7.503, 22.956], [-3.51, 4.498, 22.957], [-2.511, 1.495, 22.951], [2.5, 6.504, 22.952], [-6.51, 3.492, 22.956], [-1.505, 8.509, 22.957], [1.498, 4.502, 24.274], [-5.516, 5.503, 24.266], [-2.499, 6.499, 24.266], [-1.508, 3.498, 24.274], [-0.499, 0.498, 24.267], [-3.511, 9.504, 24.277], [-4.505, 2.497, 24.277], [0.488, 7.501, 24.267]]}}, {"contact_face": "(112)", "contact_strains_percent": [-0.9, -1.5], "area_angstrom2": 80.1, "formula": "Be41Si51Te45W24", "electron_barrier_eV": 1.55, "hole_barrier_eV": 0.86, "interface_energy_J_per_m2": 2.31, "rough_electron_barriers_at_the_semiconductors_upper_and_lower_faces_from_the_field_in_its_middle_eV": [1.67, 1.43], "k_mesh": [4, 4, 1], "largest_force_eV_per_angstrom": 0.06, "relaxation_settled": true, "thickest_mixed_layer_angstrom": 0.0, "contact_atoms": 75, "contact_atoms_over_3.6_angstrom_from_the_semiconductors": 54, "structure_from_the_learned_potential": {"lattice_angstrom": [[4.002, 8.005, 0.0], [-8.005, 4.002, 0.0], [2.232, -3.89, 38.219]], "species": ["Si", "Si", "Si", "Si", "W", "W", "W", "W", "Si", "Si", "Si", "Si", "Si", "Si", "Si", "Si", "W", "W", "W", "W", "Si", "Si", "Si", "Te", "Te", "Te", "Te", "Te", "Be", "Be", "Be", "Be", "Be", "Te", "Te", "Te", "Te", "Te", "Be", "Be", "Be", "Be", "Be", "Te", "Te", "Te", "Te", "Te", "Be", "Be", "Be", "Be", "Be", "Te", "Te", "Te", "Te", "Te", "Be", "Be", "Be", "Be", "Be", "Te", "Te", "Te", "Te", "Te", "Be", "Be", "Be", "Be", "Be", "Te", "Te", "Te", "Te", "Te", "Be", "Be", "Be", "Be", "Be", "Te", "Te", "Te", "Te", "Te", "Be", "Be", "Be", "Be", "Be", "Te", "Te", "Te", "Te", "Te", "Be", "Be", "Be", "Be", "Be", "Te", "Te", "Te", "Te", "Te", "Be", "Si", "Si", "Si", "Si", "Si", "Si", "Si", "Si", "W", "W", "W", "W", "Si", "Si", "Si", "Si", "Si", "Si", "Si", "Si", "W", "W", "W", "W", "Si", "Si", "Si", "Si", "Si", "Si", "Si", "Si", "W", "W", "W", "W", "Si", "Si", "Si", "Si", "Si", "Si", "Si", "Si", "W", "W", "W", "W", "Si", "Si", "Si", "Si"], "cartesian_positions_angstrom": [[-3.013, 1.876, -16.259], [-0.967, 5.895, -16.23], [-6.995, 3.913, -16.147], [-4.954, 7.875, -16.14], [2.502, 7.901, -15.682], [-1.492, 9.892, -15.599], [0.544, 3.877, -15.6], [-3.492, 5.852, -15.532], [-1.914, 3.833, -15.036], [-3.931, 9.891, -14.849], [-0.019, 7.92, -14.799], [-5.98, 5.946, -14.675], [-0.565, 1.871, -14.354], [1.576, 5.886, -14.264], [-4.792, 3.829, -14.197], [-2.434, 7.796, -14.158], [-3.0, 1.967, -13.717], [-0.906, 5.784, -13.706], [-7.231, 3.961, -13.567], [-4.903, 7.969, -13.552], [2.268, 7.948, -13.151], [-2.884, 4.479, -12.957], [0.706, 4.018, -12.875], [-3.962, 9.914, -11.567], [-4.108, 6.196, -11.37], [0.174, 1.85, -11.324], [-0.114, 6.441, -11.191], [-0.005, 9.654, -11.208], [2.056, 6.071, -10.02], [-2.07, 9.927, -9.952], [-1.958, 1.922, -9.944], [-2.106, 6.147, -9.868], [-5.959, 5.952, -9.837], [-2.007, 4.01, -8.601], [2.008, 4.044, -8.553], [-6.0, 3.937, -8.512], [2.072, 7.984, -8.46], [-2.052, 8.044, -8.386], [-0.013, 4.025, -7.132], [-3.98, 3.973, -7.11], [0.021, 8.005, -7.059], [-7.964, 3.994, -7.038], [-4.058, 8.026, -7.027], [0.015, 10.005, -5.663], [-4.011, 5.985, -5.68], [-4.007, 10.012, -5.63], [0.007, 2.023, -5.685], [-0.001, 5.995, -5.674], [2.001, 6.004, -4.245], [-2.001, 2.001, -4.245], [-2.001, 6.004, -4.245], [-2.001, 10.006, -4.245], [-6.004, 6.004, -4.245], [2.001, 8.005, -2.83], [-2.001, 4.002, -2.83], [-2.001, 8.005, -2.83], [-6.004, 4.002, -2.83], [-6.004, 8.005, -2.83], [-4.002, 8.005, -1.415], [0.0, 0.0, -1.415], [0.0, 4.002, -1.415], [0.0, 8.005, -1.415], [-4.002, 4.002, -1.415], [-4.002, 10.006, 0.0], [0.0, 2.001, 0.0], [0.0, 6.004, 0.0], [0.0, 10.006, 0.0], [-4.002, 6.004, 0.0], [-2.001, 6.004, 1.415], [-2.001, 10.006, 1.415], [-6.004, 6.004, 1.415], [2.001, 6.004, 1.415], [-2.001, 2.001, 1.415], [-2.001, 8.005, 2.83], [-6.004, 4.002, 2.83], [-6.004, 8.005, 2.83], [2.001, 8.005, 2.83], [-2.001, 4.002, 2.83], [0.0, 4.002, 4.245], [0.0, 8.005, 4.245], [-4.002, 4.002, 4.245], [-4.002, 8.005, 4.245], [4.002, 8.005, 4.245], [-0.009, 6.001, 5.65], [0.016, 10.002, 5.658], [-4.006, 6.01, 5.664], [-4.0, 9.998, 5.663], [-0.011, 2.002, 5.677], [1.986, 6.012, 7.055], [-1.978, 9.977, 7.056], [-2.005, 5.994, 7.068], [-6.009, 6.038, 7.078], [-2.01, 1.992, 7.109], [-6.008, 3.988, 8.425], [1.986, 4.06, 8.516], [-2.001, 4.015, 8.525], [-1.956, 7.972, 8.508], [1.963, 7.966, 8.525], [-7.986, 3.994, 9.845], [-4.059, 3.946, 9.858], [-3.963, 8.109, 9.88], [-0.013, 4.004, 9.984], [-0.004, 7.921, 10.024], [-4.073, 6.037, 11.132], [0.031, 1.963, 11.213], [-3.95, 10.065, 11.303], [-0.042, 9.983, 11.309], [0.052, 5.91, 11.656], [-1.976, 1.984, 12.525], [-2.155, 6.1, 13.066], [-1.977, 10.073, 13.323], [-4.758, 6.31, 13.646], [2.013, 8.023, 13.686], [-6.995, 5.874, 13.993], [-2.767, 3.917, 14.065], [-4.757, 9.924, 14.087], [-0.654, 8.095, 14.256], [-3.188, 7.99, 14.759], [-5.26, 4.037, 14.83], [0.801, 6.112, 14.844], [-1.276, 2.013, 14.939], [-7.767, 3.971, 15.32], [-5.774, 8.042, 15.351], [-3.77, 2.056, 15.43], [-1.665, 6.015, 15.517], [-0.218, 4.019, 15.999], [-2.249, 10.044, 16.099], [-4.224, 6.022, 16.116], [1.769, 8.04, 16.166], [-2.736, 4.036, 16.767], [-6.75, 6.028, 16.769], [-4.744, 10.004, 16.782], [-0.749, 8.024, 16.802], [-1.235, 2.038, 17.453], [-5.254, 4.02, 17.384], [0.762, 6.009, 17.416], [-3.246, 8.019, 17.373], [-5.755, 8.004, 18.045], [-1.74, 6.013, 18.097], [-7.756, 4.008, 18.039], [-3.748, 2.019, 18.086], [-2.248, 10.015, 18.712], [1.746, 8.016, 18.747], [-4.245, 6.008, 18.709], [-0.247, 4.016, 18.736], [-6.753, 6.012, 19.36], [-2.738, 4.013, 19.395], [-4.756, 10.013, 19.362], [-0.739, 8.022, 19.414], [-3.255, 7.998, 20.006], [0.751, 6.004, 20.068], [-5.244, 4.004, 20.032], [-1.25, 2.008, 20.082], [-3.747, 2.011, 20.712], [-7.757, 4.007, 20.656], [-1.746, 6.0, 20.701], [-5.759, 7.996, 20.672], [-4.238, 5.997, 21.343], [-0.249, 3.991, 21.393], [-2.243, 10.009, 21.31], [1.738, 8.015, 21.386]]}, "structure_relaxed_in_r2scan": {"lattice_angstrom": [[4.002, 8.005, 0.0], [-8.005, 4.002, 0.0], [2.225, -3.879, 38.235]], "species": ["Si", "Si", "Si", "Si", "W", "W", "W", "W", "Si", "Si", "Si", "Si", "Si", "Si", "Si", "Si", "W", "W", "W", "W", "Si", "Si", "Si", "Te", "Te", "Te", "Te", "Te", "Be", "Be", "Be", "Be", "Be", "Te", "Te", "Te", "Te", "Te", "Be", "Be", "Be", "Be", "Be", "Te", "Te", "Te", "Te", "Te", "Be", "Be", "Be", "Be", "Be", "Te", "Te", "Te", "Te", "Te", "Be", "Be", "Be", "Be", "Be", "Te", "Te", "Te", "Te", "Te", "Be", "Be", "Be", "Be", "Be", "Te", "Te", "Te", "Te", "Te", "Be", "Be", "Be", "Be", "Be", "Te", "Te", "Te", "Te", "Te", "Be", "Be", "Be", "Be", "Be", "Te", "Te", "Te", "Te", "Te", "Be", "Be", "Be", "Be", "Be", "Te", "Te", "Te", "Te", "Te", "Be", "Si", "Si", "Si", "Si", "Si", "Si", "Si", "Si", "W", "W", "W", "W", "Si", "Si", "Si", "Si", "Si", "Si", "Si", "Si", "W", "W", "W", "W", "Si", "Si", "Si", "Si", "Si", "Si", "Si", "Si", "W", "W", "W", "W", "Si", "Si", "Si", "Si", "Si", "Si", "Si", "Si", "W", "W", "W", "W", "Si", "Si", "Si", "Si"], "cartesian_positions_angstrom": [[-3.003, 1.867, -16.277], [-0.965, 5.886, -16.236], [-6.992, 3.906, -16.168], [-4.958, 7.868, -16.155], [2.516, 7.896, -15.679], [-1.481, 9.88, -15.616], [0.538, 3.874, -15.536], [-3.496, 5.849, -15.51], [-1.934, 3.813, -15.02], [-3.916, 9.871, -14.841], [-0.037, 7.914, -14.782], [-5.988, 5.925, -14.653], [-0.578, 1.846, -14.303], [1.594, 5.889, -14.228], [-4.762, 3.851, -14.261], [-2.451, 7.787, -14.174], [-3.052, 1.954, -13.714], [-0.916, 5.767, -13.725], [-7.211, 3.902, -13.57], [-4.901, 7.942, -13.566], [2.266, 7.973, -13.16], [-2.918, 4.554, -12.967], [0.73, 4.001, -12.869], [-3.918, 9.904, -11.529], [-4.146, 6.201, -11.316], [0.176, 1.842, -11.307], [-0.151, 6.447, -11.202], [0.018, 9.556, -11.17], [2.084, 6.082, -10.029], [-2.058, 9.92, -9.915], [-1.926, 1.916, -9.92], [-2.145, 6.143, -9.846], [-5.985, 5.979, -9.803], [-2.013, 4.008, -8.592], [1.998, 4.064, -8.537], [-5.996, 3.944, -8.5], [2.069, 7.979, -8.454], [-2.052, 8.038, -8.367], [-0.015, 4.029, -7.128], [-3.982, 3.973, -7.106], [0.02, 8.002, -7.055], [-7.965, 3.988, -7.042], [-4.062, 8.03, -7.024], [0.014, 10.006, -5.66], [-4.013, 5.986, -5.675], [-4.007, 10.014, -5.623], [0.006, 2.021, -5.683], [-0.002, 5.996, -5.665], [2.001, 6.004, -4.245], [-2.001, 2.001, -4.245], [-2.001, 6.004, -4.245], [-2.001, 10.006, -4.245], [-6.004, 6.004, -4.245], [2.001, 8.005, -2.83], [-2.001, 4.002, -2.83], [-2.001, 8.005, -2.83], [-6.004, 4.002, -2.83], [-6.004, 8.005, -2.83], [-4.002, 8.005, -1.415], [0.0, 0.0, -1.415], [0.0, 4.002, -1.415], [0.0, 8.005, -1.415], [-4.002, 4.002, -1.415], [-4.002, 10.006, 0.0], [0.0, 2.001, 0.0], [0.0, 6.004, 0.0], [0.0, 10.006, 0.0], [-4.002, 6.004, 0.0], [-2.001, 6.004, 1.415], [-2.001, 10.006, 1.415], [-6.004, 6.004, 1.415], [2.001, 6.004, 1.415], [-2.001, 2.001, 1.415], [-2.001, 8.005, 2.83], [-6.004, 4.002, 2.83], [-6.004, 8.005, 2.83], [2.001, 8.005, 2.83], [-2.001, 4.002, 2.83], [0.0, 4.002, 4.245], [0.0, 8.005, 4.245], [-4.002, 4.002, 4.245], [-4.002, 8.005, 4.245], [4.002, 8.005, 4.245], [-0.012, 6.003, 5.646], [0.01, 10.001, 5.653], [-4.006, 6.014, 5.656], [-4.0, 9.999, 5.654], [-0.012, 2.004, 5.671], [1.989, 6.016, 7.048], [-1.983, 9.978, 7.056], [-2.008, 6.004, 7.07], [-6.006, 6.034, 7.072], [-2.015, 1.99, 7.103], [-6.008, 3.988, 8.41], [1.987, 4.065, 8.488], [-2.007, 4.021, 8.498], [-1.97, 7.978, 8.512], [1.966, 7.969, 8.501], [-7.99, 3.998, 9.822], [-4.054, 3.954, 9.837], [-3.991, 8.119, 9.883], [-0.013, 3.995, 9.929], [0.006, 7.918, 10.004], [-4.112, 6.036, 11.142], [0.097, 1.977, 11.175], [-3.89, 10.082, 11.299], [0.042, 9.989, 11.276], [0.036, 5.907, 11.607], [-1.899, 2.079, 12.526], [-2.134, 6.174, 13.116], [-1.783, 10.107, 13.39], [-4.718, 6.29, 13.667], [2.137, 7.962, 13.741], [-6.967, 5.976, 14.07], [-2.784, 3.951, 14.079], [-4.689, 9.901, 14.048], [-0.704, 8.082, 14.228], [-3.198, 7.994, 14.815], [-5.26, 4.06, 14.883], [0.784, 6.102, 14.79], [-1.28, 2.023, 14.928], [-7.77, 3.941, 15.248], [-5.8, 8.024, 15.266], [-3.785, 2.022, 15.358], [-1.69, 5.98, 15.504], [-0.205, 4.004, 16.007], [-2.275, 10.048, 16.106], [-4.231, 6.03, 16.14], [1.75, 8.031, 16.174], [-2.739, 4.02, 16.754], [-6.749, 6.017, 16.785], [-4.768, 9.996, 16.777], [-0.757, 8.002, 16.775], [-1.24, 2.011, 17.443], [-5.256, 4.004, 17.4], [0.748, 5.996, 17.402], [-3.259, 8.014, 17.388], [-5.758, 7.99, 18.028], [-1.75, 6.001, 18.087], [-7.766, 3.993, 18.017], [-3.76, 2.01, 18.079], [-2.249, 10.015, 18.733], [1.739, 8.014, 18.751], [-4.239, 6.0, 18.747], [-0.252, 4.01, 18.743], [-6.757, 5.997, 19.364], [-2.745, 4.004, 19.408], [-4.763, 10.007, 19.351], [-0.748, 8.017, 19.401], [-3.258, 7.999, 20.017], [0.749, 6.007, 20.067], [-5.256, 3.997, 20.052], [-1.253, 2.002, 20.085], [-3.75, 2.015, 20.718], [-7.76, 4.004, 20.668], [-1.747, 5.992, 20.7], [-5.768, 7.992, 20.673], [-4.248, 6.001, 21.384], [-0.254, 3.988, 21.401], [-2.246, 10.006, 21.345], [1.734, 8.019, 21.39]]}}], "notes_on_the_results": {"notes": ["in cell 2 the two interfaces together are rich in the semiconductor's anions, as the search could choose among a face's endings and add atoms; a real contact with fewer to draw on could have another barrier", "the search could add or remove atoms at the chemical potentials given, as if from a reservoir, and the interface energy includes what that gained; had the two crystals been their only source, with pure elements left over, the same cells would give 2.62 J/m², or less if those elements reacted in turn"]}, "run_times": ["structure search with the learned potential PET-MAD, 5 runs (136 to 174 atoms): 451 to 1,026 s each on 16 vCPUs (AMD EPYC, Intel Xeon).", "r²SCAN relaxation in our DFT code, 2 runs (161 to 174 atoms): 270 to 396 s each on 16 vCPUs (AMD EPYC).", "r²SCAN single point in our DFT code (174 atoms): 996 s on 16 vCPUs (AMD EPYC).", "r²SCAN single point in our DFT code (161 atoms): 594 s on 16 vCPUs (Intel Xeon)."]}